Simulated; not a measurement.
{"material": "PtSn₄ on ZnTe(110)", "family": "metallic compounds on III–V and II–VI semiconductors", "design": {"semiconductor": "ZnTe", "face": "(110)", "contact": "PtSn4"}, "name": "PtSn₄ on ZnTe(110)", "semiconductor": "ZnTe", "semiconductor_face": "(110)", "contact": "PtSn4", "contact_structure": "relaxed from COD 1522862", "contact_space_group": "Ccce", "spin": "none, so any magnetic order is left out", "terminating_element": null, "segregated_element": null, "method": "Periodic cells of alternating semiconductor and contact, each with two interfaces and its own orientation of the contact, which takes the strain. The learned potential PET-MAD chose each cell's endings and arrangement. Our DFT code then relaxed all but the semiconductor's middle in r²SCAN (PAW, 480 eV). A barrier joins r²SCAN's Fermi level to the bulk's HSE06 band edges through the electrostatic potential in that middle, with spin–orbit coupling in the valence edge. It and the interface energy are means of the cell's two interfaces. The interface energy is against the bulk semiconductor and the strained contact, whose strain energy is the learned potential's, at the chemical potentials given, which are in the middle of any range that is left free, and against the pure element for any added atoms. That with no reservoir has each cell at the potentials that favour it least, of those that the two crystals allow. A relaxation has settled once its forces are under 0.12 eV/Å and the next step promises under 0.03 eV, or once they are under 0.35 eV/Å and two steps have gained under 0.03 eV.", "check_against_measurements": {"summary": "This method failed its comparison with measurements on such contacts. Against 47 published barriers of cleanly laid contacts on III–V crystals, nearly all pure metals and two on an antimony-covered face, it was 0.30 eV off (root mean square), and 0.19 eV too low on average. The difference between two contacts on one crystal was 0.22 eV off, which is worse than the 0.17 eV of predicting none, though the difference between two semiconductors under one metal did beat that. These compounds, the ordered alloys and interface energies are unchecked. So these values are this method's, and aren't known to be a real contact's.", "properties": {}}, "notes": ["every interface is clean and at 0 K; the search lets the outer 3 to 4 Å of each crystal mix, which for a reactive metal can take up most or all of the contact, as that may be only 11 Å thick", "the search is short and can miss the lowest arrangement, and the barriers have no image lowering or band bending", "the k-mesh is shifted to leave out the zone's centre, so states at a band's very edge aren't sampled; a negative barrier means that the Fermi level lies in the band, and its size is rough", "VASP supplied the band edges' small steps from the k-mesh to the true extrema, and the spin–orbit shift", "the comparison with measurements above has no II–VI crystal; in a separate one, electron barriers on ZnS, ZnTe and CdTe were nearly 0.4 eV too low"], "electron_barrier_eV": 1.17, "hole_barrier_eV": 0.79, "hse06_band_gap_eV": 1.96, "interface_energy_J_per_m2": 0.57, "interface_energy_with_no_reservoir_J_per_m2": 0.63, "values_are": "means over the cells", "cells_without_a_result": 0, "barrier_standard_error_eV": 0.07, "barrier_standard_error_is": "from the 0.14 eV by which such a contact's cells usually scatter", "chemical_potentials_against_the_elements_eV": {"Zn": -0.57, "Te": -0.57, "Pt": -0.8, "Sn": -0.2}, "cells": [{"contact_face": "(010)", "contact_strains_percent": [0.8, -5.5], "area_angstrom2": 79.3, "formula": "Pt12Sn44Te36Zn36", "electron_barrier_eV": 1.11, "hole_barrier_eV": 0.85, "interface_energy_J_per_m2": 0.57, "k_mesh": [4, 2, 1], "largest_force_eV_per_angstrom": 0.074, "relaxation_settled": true, "thickest_mixed_layer_angstrom": 0.0, "contact_atoms": 56, "contact_atoms_over_3.6_angstrom_from_the_semiconductors": 44, "structure_from_the_learned_potential": {"lattice_angstrom": [[0.0, 6.115, 0.0], [-12.971, 0.0, 0.0], [6.244, 3.06, 43.728]], "species": ["Sn", "Sn", "Sn", "Sn", "Sn", "Sn", "Sn", "Sn", "Pt", "Pt", "Pt", "Pt", "Sn", "Sn", "Sn", "Sn", "Sn", "Sn", "Zn", "Te", "Zn", "Te", "Zn", "Te", "Te", "Te", "Zn", "Te", "Zn", "Zn", "Zn", "Te", "Te", "Zn", "Te", "Zn", "Te", "Te", "Te", "Zn", "Zn", "Zn", "Te", "Te", "Te", "Zn", "Zn", "Zn", "Te", "Te", "Te", "Zn", "Zn", "Zn", "Te", "Te", "Te", "Zn", "Zn", "Zn", "Te", "Te", "Te", "Zn", "Zn", "Zn", "Te", "Te", "Te", "Zn", "Zn", "Zn", "Zn", "Te", "Te", "Zn", "Zn", "Te", "Zn", "Zn", "Te", "Te", "Te", "Zn", "Te", "Te", "Zn", "Zn", "Te", "Zn", "Sn", "Sn", "Sn", "Sn", "Sn", "Sn", "Pt", "Pt", "Pt", "Pt", "Sn", "Sn", "Sn", "Sn", "Sn", "Sn", "Sn", "Sn", "Sn", "Sn", "Sn", "Sn", "Sn", "Sn", "Sn", "Sn", "Pt", "Pt", "Pt", "Pt", "Sn", "Sn", "Sn", "Sn", "Sn", "Sn", "Sn", "Sn"], "cartesian_positions_angstrom": [[-7.925, 1.467, -17.604], [-6.842, 4.568, -17.582], [-11.098, 2.641, -17.543], [-0.353, 4.736, -17.503], [-1.505, 1.717, -17.472], [-3.72, 5.72, -17.43], [-4.576, 2.538, -17.218], [-10.15, 5.533, -17.241], [-12.307, 0.694, -16.086], [-8.839, 3.477, -16.051], [-5.923, 0.458, -16.018], [-2.481, 3.851, -15.987], [-10.112, 1.543, -14.712], [-6.51, 2.661, -14.587], [-0.692, 2.405, -14.484], [-7.964, 5.482, -14.475], [-4.466, 4.878, -14.378], [-0.71, 5.257, -14.327], [-4.327, 6.126, -12.014], [-2.192, 1.633, -11.925], [-8.567, 6.097, -11.855], [-10.849, 1.398, -11.831], [-0.145, 6.062, -11.812], [-6.484, 1.607, -11.798], [-4.309, 4.663, -9.763], [-8.647, 4.555, -9.73], [-10.804, 3.039, -9.724], [-0.003, 4.546, -9.7], [-2.193, 3.091, -9.706], [-6.44, 3.13, -9.648], [-8.649, 6.106, -7.562], [-2.164, 1.533, -7.577], [-10.81, 1.517, -7.57], [-0.005, 6.115, -7.55], [-6.485, 1.525, -7.562], [-4.318, 6.122, -7.55], [0.0, 4.586, -5.405], [-8.647, 4.586, -5.405], [-4.324, 4.586, -5.405], [-10.809, 3.057, -5.405], [-6.486, 3.057, -5.405], [-2.162, 3.057, -5.405], [-10.809, 1.529, -3.243], [-6.486, 1.529, -3.243], [-2.162, 1.529, -3.243], [-8.647, 0.0, -3.243], [-4.324, 0.0, -3.243], [0.0, 0.0, -3.243], [-8.647, 4.586, -1.081], [-4.324, 4.586, -1.081], [0.0, 4.586, -1.081], [-6.486, 3.057, -1.081], [-2.162, 3.057, -1.081], [-10.809, 3.057, -1.081], [-6.486, 1.529, 1.081], [-2.162, 1.529, 1.081], [-10.809, 1.529, 1.081], [-4.324, 0.0, 1.081], [0.0, 0.0, 1.081], [-8.647, 0.0, 1.081], [-4.324, 4.586, 3.243], [0.0, 4.586, 3.243], [-8.647, 4.586, 3.243], [-2.162, 3.057, 3.243], [-10.809, 3.057, 3.243], [-6.486, 3.057, 3.243], [-2.162, 1.529, 5.405], [-10.809, 1.529, 5.405], [-6.486, 1.529, 5.405], [0.0, 0.0, 5.405], [-8.647, 0.0, 5.405], [-4.324, 0.0, 5.405], [-10.812, 3.079, 7.537], [-8.634, 4.566, 7.542], [-0.024, 4.576, 7.554], [-6.463, 3.038, 7.57], [-2.188, 3.03, 7.585], [-4.322, 4.585, 7.588], [-0.008, 0.107, 9.61], [-8.64, 0.046, 9.628], [-10.797, 1.56, 9.699], [-6.458, 1.488, 9.735], [-2.213, 1.525, 9.798], [-4.33, 6.027, 9.81], [0.005, 4.614, 11.69], [-8.643, 4.634, 11.779], [-10.788, 3.075, 11.867], [-6.638, 2.913, 11.947], [-4.39, 4.437, 11.974], [-2.12, 3.036, 11.994], [-10.953, 2.016, 14.326], [-12.812, 5.689, 14.376], [-1.38, 2.106, 14.386], [-7.013, 1.795, 14.406], [-4.859, 5.772, 14.613], [-8.402, 4.756, 14.751], [-12.588, 3.581, 15.975], [-9.153, 0.846, 16.019], [-6.158, 3.853, 16.067], [-2.764, 0.557, 16.086], [-4.895, 1.792, 17.25], [-10.487, 4.84, 17.256], [-11.378, 1.687, 17.475], [-1.698, 2.614, 17.477], [-0.685, 5.627, 17.502], [-3.936, 4.702, 17.493], [-8.203, 2.809, 17.575], [-7.126, 5.885, 17.601], [-3.894, 5.691, 20.332], [-10.388, 5.659, 20.275], [-7.127, 4.721, 20.367], [-0.624, 4.716, 20.346], [-8.177, 1.671, 20.369], [-1.68, 1.66, 20.338], [-4.91, 2.601, 20.273], [-11.392, 2.632, 20.349], [-6.024, 0.634, 21.881], [-12.503, 0.62, 21.855], [-9.274, 3.703, 21.894], [-2.783, 3.679, 21.84], [-8.186, 5.729, 23.4], [-1.69, 5.712, 23.368], [-4.911, 4.722, 23.364], [-11.389, 4.786, 23.474], [-3.906, 1.708, 23.443], [-10.4, 1.705, 23.418], [-7.124, 2.657, 23.392], [-0.636, 2.657, 23.366]]}, "structure_relaxed_in_r2scan": {"lattice_angstrom": [[0.0, 6.115, 0.0], [-12.971, 0.0, 0.0], [6.233, 3.072, 43.704]], "species": ["Sn", "Sn", "Sn", "Sn", "Sn", "Sn", "Sn", "Sn", "Pt", "Pt", "Pt", "Pt", "Sn", "Sn", "Sn", "Sn", "Sn", "Sn", "Zn", "Te", "Zn", "Te", "Zn", "Te", "Te", "Te", "Zn", "Te", "Zn", "Zn", "Zn", "Te", "Te", "Zn", "Te", "Zn", "Te", "Te", "Te", "Zn", "Zn", "Zn", "Te", "Te", "Te", "Zn", "Zn", "Zn", "Te", "Te", "Te", "Zn", "Zn", "Zn", "Te", "Te", "Te", "Zn", "Zn", "Zn", "Te", "Te", "Te", "Zn", "Zn", "Zn", "Te", "Te", "Te", "Zn", "Zn", "Zn", "Zn", "Te", "Te", "Zn", "Zn", "Te", "Zn", "Zn", "Te", "Te", "Te", "Zn", "Te", "Te", "Zn", "Zn", "Te", "Zn", "Sn", "Sn", "Sn", "Sn", "Sn", "Sn", "Pt", "Pt", "Pt", "Pt", "Sn", "Sn", "Sn", "Sn", "Sn", "Sn", "Sn", "Sn", "Sn", "Sn", "Sn", "Sn", "Sn", "Sn", "Sn", "Sn", "Pt", "Pt", "Pt", "Pt", "Sn", "Sn", "Sn", "Sn", "Sn", "Sn", "Sn", "Sn"], "cartesian_positions_angstrom": [[-7.946, 1.453, -17.572], [-6.844, 4.538, -17.593], [-11.09, 2.641, -17.531], [-0.389, 4.731, -17.527], [-1.508, 1.73, -17.478], [-3.741, 5.713, -17.438], [-4.55, 2.515, -17.275], [-10.17, 5.537, -17.213], [-12.352, 0.666, -16.061], [-8.84, 3.464, -16.023], [-5.933, 0.428, -16.013], [-2.468, 3.857, -15.983], [-10.202, 1.617, -14.673], [-6.486, 2.644, -14.58], [-0.714, 2.387, -14.475], [-8.029, 5.532, -14.512], [-4.441, 4.868, -14.39], [-0.656, 5.196, -14.295], [-4.329, 6.11, -12.054], [-2.188, 1.639, -11.947], [-8.543, 6.092, -11.88], [-10.84, 1.376, -11.794], [-0.146, 6.048, -11.81], [-6.463, 1.604, -11.782], [-4.295, 4.676, -9.775], [-8.632, 4.56, -9.734], [-10.79, 3.042, -9.723], [0.01, 4.55, -9.687], [-2.181, 3.102, -9.724], [-6.424, 3.138, -9.649], [-8.644, 6.11, -7.577], [-2.161, 1.542, -7.579], [-10.803, 1.523, -7.56], [-0.001, 6.124, -7.557], [-6.475, 1.528, -7.556], [-4.31, 6.123, -7.562], [0.0, 4.586, -5.405], [-8.647, 4.586, -5.405], [-4.324, 4.586, -5.405], [-10.809, 3.057, -5.405], [-6.486, 3.057, -5.405], [-2.162, 3.057, -5.405], [-10.809, 1.529, -3.243], [-6.486, 1.529, -3.243], [-2.162, 1.529, -3.243], [-8.647, 0.0, -3.243], [-4.324, 0.0, -3.243], [0.0, 0.0, -3.243], [-8.647, 4.586, -1.081], [-4.324, 4.586, -1.081], [0.0, 4.586, -1.081], [-6.486, 3.057, -1.081], [-2.162, 3.057, -1.081], [-10.809, 3.057, -1.081], [-6.486, 1.529, 1.081], [-2.162, 1.529, 1.081], [-10.809, 1.529, 1.081], [-4.324, 0.0, 1.081], [0.0, 0.0, 1.081], [-8.647, 0.0, 1.081], [-4.324, 4.586, 3.243], [0.0, 4.586, 3.243], [-8.647, 4.586, 3.243], [-2.162, 3.057, 3.243], [-10.809, 3.057, 3.243], [-6.486, 3.057, 3.243], [-2.162, 1.529, 5.405], [-10.809, 1.529, 5.405], [-6.486, 1.529, 5.405], [0.0, 0.0, 5.405], [-8.647, 0.0, 5.405], [-4.324, 0.0, 5.405], [-10.817, 3.086, 7.547], [-8.637, 4.573, 7.544], [-0.026, 4.582, 7.547], [-6.463, 3.046, 7.578], [-2.192, 3.032, 7.596], [-4.323, 4.592, 7.584], [-0.008, 0.114, 9.613], [-8.648, 0.065, 9.63], [-10.803, 1.574, 9.704], [-6.462, 1.497, 9.727], [-2.213, 1.529, 9.794], [-4.336, 6.033, 9.814], [0.006, 4.607, 11.679], [-8.656, 4.628, 11.776], [-10.798, 3.054, 11.91], [-6.654, 2.875, 11.973], [-4.4, 4.428, 11.952], [-2.115, 3.041, 11.999], [-10.962, 2.029, 14.353], [-12.84, 5.681, 14.37], [-1.383, 2.127, 14.383], [-6.958, 1.755, 14.402], [-4.838, 5.73, 14.6], [-8.278, 4.842, 14.702], [-12.598, 3.567, 15.971], [-9.137, 0.86, 15.995], [-6.172, 3.822, 16.073], [-2.761, 0.549, 16.061], [-4.873, 1.778, 17.298], [-10.498, 4.845, 17.275], [-11.357, 1.683, 17.488], [-1.69, 2.589, 17.494], [-0.721, 5.592, 17.506], [-3.955, 4.686, 17.475], [-8.221, 2.814, 17.608], [-7.109, 5.892, 17.592], [-3.922, 5.704, 20.316], [-10.41, 5.67, 20.274], [-7.168, 4.722, 20.35], [-0.652, 4.707, 20.336], [-8.171, 1.658, 20.372], [-1.676, 1.65, 20.336], [-4.901, 2.603, 20.285], [-11.401, 2.656, 20.337], [-6.029, 0.63, 21.879], [-12.498, 0.626, 21.843], [-9.278, 3.693, 21.884], [-2.797, 3.687, 21.839], [-8.166, 5.723, 23.4], [-1.66, 5.715, 23.364], [-4.905, 4.712, 23.37], [-11.374, 4.763, 23.456], [-3.923, 1.694, 23.445], [-10.395, 1.68, 23.416], [-7.128, 2.674, 23.383], [-0.66, 2.659, 23.342]]}}, {"contact_face": "(010)", "contact_strains_percent": [0.2, -5.0], "area_angstrom2": 79.3, "formula": "Pt12Sn44Te36Zn36", "electron_barrier_eV": 1.05, "hole_barrier_eV": 0.91, "interface_energy_J_per_m2": 0.56, "k_mesh": [4, 2, 1], "largest_force_eV_per_angstrom": 0.105, "relaxation_settled": true, "thickest_mixed_layer_angstrom": 0.0, "contact_atoms": 56, "contact_atoms_over_3.6_angstrom_from_the_semiconductors": 44, "structure_from_the_learned_potential": {"lattice_angstrom": [[0.0, 6.115, 0.0], [-12.971, 0.0, 0.0], [-3.04, 2.981, 43.711]], "species": ["Sn", "Sn", "Sn", "Sn", "Sn", "Sn", "Sn", "Sn", "Pt", "Pt", "Pt", "Pt", "Sn", "Sn", "Sn", "Sn", "Sn", "Sn", "Zn", "Zn", "Te", "Zn", "Te", "Te", "Te", "Te", "Zn", "Te", "Zn", "Zn", "Zn", "Te", "Te", "Te", "Zn", "Zn", "Te", "Te", "Te", "Zn", "Zn", "Zn", "Te", "Te", "Te", "Zn", "Zn", "Zn", "Te", "Te", "Te", "Zn", "Zn", "Zn", "Te", "Te", "Te", "Zn", "Zn", "Zn", "Te", "Te", "Te", "Zn", "Zn", "Zn", "Te", "Te", "Te", "Zn", "Zn", "Zn", "Zn", "Te", "Zn", "Te", "Te", "Zn", "Zn", "Zn", "Te", "Zn", "Te", "Te", "Te", "Zn", "Te", "Zn", "Te", "Zn", "Sn", "Sn", "Sn", "Sn", "Sn", "Sn", "Pt", "Pt", "Pt", "Pt", "Sn", "Sn", "Sn", "Sn", "Sn", "Sn", "Sn", "Sn", "Sn", "Sn", "Sn", "Sn", "Sn", "Sn", "Sn", "Sn", "Pt", "Pt", "Pt", "Pt", "Sn", "Sn", "Sn", "Sn", "Sn", "Sn", "Sn", "Sn"], "cartesian_positions_angstrom": [[-1.704, 2.702, -17.608], [-11.349, 1.785, -17.597], [-5.923, 4.612, -17.57], [-4.846, 1.528, -17.518], [-12.411, 4.836, -17.464], [-9.107, 5.821, -17.446], [-8.213, 2.631, -17.252], [-2.589, 5.675, -17.103], [-6.9, 0.514, -16.036], [-0.459, 0.817, -16.022], [-3.919, 3.564, -16.023], [-10.295, 3.884, -16.027], [-6.296, 2.662, -14.561], [-11.652, 2.218, -14.52], [-1.841, 2.74, -14.512], [-5.061, 5.402, -14.44], [-8.358, 4.904, -14.397], [-12.782, 4.967, -14.265], [-8.599, 6.062, -12.01], [-4.411, 0.031, -11.942], [-2.142, 1.426, -11.882], [-12.892, 5.992, -11.833], [-10.788, 1.495, -11.818], [-6.506, 1.618, -11.779], [-4.309, 4.6, -9.788], [-8.656, 4.64, -9.747], [-2.184, 3.02, -9.741], [-0.018, 4.527, -9.686], [-10.783, 3.092, -9.678], [-6.497, 3.142, -9.635], [-4.319, 6.098, -7.57], [-2.171, 1.519, -7.575], [-10.813, 1.52, -7.567], [-6.478, 1.526, -7.562], [-0.007, 6.11, -7.548], [-8.646, 6.124, -7.546], [0.0, 4.586, -5.405], [-8.647, 4.586, -5.405], [-4.324, 4.586, -5.405], [-10.809, 3.057, -5.405], [-6.486, 3.057, -5.405], [-2.162, 3.057, -5.405], [-10.809, 1.529, -3.243], [-6.486, 1.529, -3.243], [-2.162, 1.529, -3.243], [-8.647, 0.0, -3.243], [-4.324, 0.0, -3.243], [0.0, 0.0, -3.243], [-8.647, 4.586, -1.081], [-4.324, 4.586, -1.081], [0.0, 4.586, -1.081], [-6.486, 3.057, -1.081], [-2.162, 3.057, -1.081], [-10.809, 3.057, -1.081], [-6.486, 1.529, 1.081], [-2.162, 1.529, 1.081], [-10.809, 1.529, 1.081], [-4.324, 0.0, 1.081], [0.0, 0.0, 1.081], [-8.647, 0.0, 1.081], [-4.324, 4.586, 3.243], [0.0, 4.586, 3.243], [-8.647, 4.586, 3.243], [-2.162, 3.057, 3.243], [-10.809, 3.057, 3.243], [-6.486, 3.057, 3.243], [-2.162, 1.529, 5.405], [-10.809, 1.529, 5.405], [-6.486, 1.529, 5.405], [0.0, 0.0, 5.405], [-8.647, 0.0, 5.405], [-4.324, 0.0, 5.405], [-2.155, 3.061, 7.553], [-4.321, 4.578, 7.56], [-10.813, 3.054, 7.554], [-8.646, 4.57, 7.567], [-0.001, 4.585, 7.574], [-6.485, 3.044, 7.567], [-4.274, 0.064, 9.65], [-0.027, 0.027, 9.706], [-10.809, 1.483, 9.7], [-8.64, 6.091, 9.725], [-6.481, 1.488, 9.73], [-2.143, 1.598, 9.761], [-4.315, 4.652, 11.792], [-10.953, 2.995, 11.816], [-8.688, 4.442, 11.824], [-6.401, 3.035, 11.851], [-0.03, 4.678, 11.917], [-2.159, 3.053, 12.015], [-11.49, 2.178, 14.331], [-2.279, 1.814, 14.382], [-5.787, 2.419, 14.463], [-11.519, 5.437, 14.485], [-4.331, 5.716, 14.577], [-7.948, 4.588, 14.699], [-0.308, 0.794, 15.999], [-3.747, 3.509, 16.008], [-6.659, 0.403, 16.033], [-10.131, 3.739, 16.086], [-2.385, 5.614, 17.202], [-7.989, 2.474, 17.222], [-1.553, 2.688, 17.44], [-12.272, 4.764, 17.487], [-11.17, 1.67, 17.521], [-8.91, 5.708, 17.538], [-4.687, 1.496, 17.564], [-5.741, 4.501, 17.574], [-1.497, 5.678, 20.227], [-7.947, 5.665, 20.352], [-11.209, 4.689, 20.334], [-4.701, 4.648, 20.35], [-2.465, 2.615, 20.329], [-8.935, 2.605, 20.237], [-12.193, 1.623, 20.358], [-5.716, 1.605, 20.358], [-0.35, 3.674, 21.84], [-6.834, 3.627, 21.857], [-10.066, 0.593, 21.858], [-3.61, 0.601, 21.853], [-2.479, 4.674, 23.312], [-8.964, 4.647, 23.387], [-12.178, 5.675, 23.45], [-5.74, 5.672, 23.327], [-1.495, 1.626, 23.366], [-7.96, 1.604, 23.356], [-11.22, 2.619, 23.383], [-4.752, 2.598, 23.527]]}, "structure_relaxed_in_r2scan": {"lattice_angstrom": [[0.0, 6.115, 0.0], [-12.971, 0.0, 0.0], [-3.096, 3.017, 43.645]], "species": ["Sn", "Sn", "Sn", "Sn", "Sn", "Sn", "Sn", "Sn", "Pt", "Pt", "Pt", "Pt", "Sn", "Sn", "Sn", "Sn", "Sn", "Sn", "Zn", "Zn", "Te", "Zn", "Te", "Te", "Te", "Te", "Zn", "Te", "Zn", "Zn", "Zn", "Te", "Te", "Te", "Zn", "Zn", "Te", "Te", "Te", "Zn", "Zn", "Zn", "Te", "Te", "Te", "Zn", "Zn", "Zn", "Te", "Te", "Te", "Zn", "Zn", "Zn", "Te", "Te", "Te", "Zn", "Zn", "Zn", "Te", "Te", "Te", "Zn", "Zn", "Zn", "Te", "Te", "Te", "Zn", "Zn", "Zn", "Zn", "Te", "Zn", "Te", "Te", "Zn", "Zn", "Zn", "Te", "Zn", "Te", "Te", "Te", "Zn", "Te", "Zn", "Te", "Zn", "Sn", "Sn", "Sn", "Sn", "Sn", "Sn", "Pt", "Pt", "Pt", "Pt", "Sn", "Sn", "Sn", "Sn", "Sn", "Sn", "Sn", "Sn", "Sn", "Sn", "Sn", "Sn", "Sn", "Sn", "Sn", "Sn", "Pt", "Pt", "Pt", "Pt", "Sn", "Sn", "Sn", "Sn", "Sn", "Sn", "Sn", "Sn"], "cartesian_positions_angstrom": [[-1.704, 2.668, -17.586], [-11.359, 1.771, -17.584], [-5.903, 4.598, -17.569], [-4.803, 1.507, -17.513], [-12.316, 4.864, -17.436], [-9.078, 5.812, -17.472], [-8.167, 2.589, -17.342], [-2.556, 5.645, -17.143], [-6.863, 0.494, -16.041], [-0.457, 0.793, -15.961], [-3.927, 3.536, -16.002], [-10.204, 3.827, -16.077], [-6.312, 2.645, -14.56], [-11.69, 2.321, -14.531], [-1.904, 2.631, -14.49], [-5.032, 5.398, -14.452], [-8.34, 4.904, -14.434], [-13.006, 4.96, -14.178], [-8.602, 6.049, -12.061], [-4.43, 0.034, -11.947], [-2.156, 1.431, -11.827], [-12.9, 6.015, -11.81], [-10.792, 1.501, -11.851], [-6.523, 1.617, -11.772], [-4.323, 4.609, -9.777], [-8.66, 4.659, -9.764], [-2.192, 3.048, -9.726], [-0.016, 4.541, -9.668], [-10.783, 3.104, -9.71], [-6.51, 3.152, -9.645], [-4.325, 6.106, -7.581], [-2.174, 1.526, -7.563], [-10.811, 1.536, -7.573], [-6.486, 1.534, -7.558], [-0.006, 6.124, -7.552], [-8.654, 6.127, -7.563], [0.0, 4.586, -5.405], [-8.647, 4.586, -5.405], [-4.324, 4.586, -5.405], [-10.809, 3.057, -5.405], [-6.486, 3.057, -5.405], [-2.162, 3.057, -5.405], [-10.809, 1.529, -3.243], [-6.486, 1.529, -3.243], [-2.162, 1.529, -3.243], [-8.647, 0.0, -3.243], [-4.324, 0.0, -3.243], [0.0, 0.0, -3.243], [-8.647, 4.586, -1.081], [-4.324, 4.586, -1.081], [0.0, 4.586, -1.081], [-6.486, 3.057, -1.081], [-2.162, 3.057, -1.081], [-10.809, 3.057, -1.081], [-6.486, 1.529, 1.081], [-2.162, 1.529, 1.081], [-10.809, 1.529, 1.081], [-4.324, 0.0, 1.081], [0.0, 0.0, 1.081], [-8.647, 0.0, 1.081], [-4.324, 4.586, 3.243], [0.0, 4.586, 3.243], [-8.647, 4.586, 3.243], [-2.162, 3.057, 3.243], [-10.809, 3.057, 3.243], [-6.486, 3.057, 3.243], [-2.162, 1.529, 5.405], [-10.809, 1.529, 5.405], [-6.486, 1.529, 5.405], [0.0, 0.0, 5.405], [-8.647, 0.0, 5.405], [-4.324, 0.0, 5.405], [-2.145, 3.062, 7.567], [-4.31, 4.582, 7.554], [-10.807, 3.063, 7.564], [-8.638, 4.578, 7.561], [0.004, 4.597, 7.581], [-6.48, 3.05, 7.58], [-4.255, 0.071, 9.653], [-0.015, 0.038, 9.734], [-10.795, 1.488, 9.694], [-8.627, 6.091, 9.732], [-6.464, 1.492, 9.729], [-2.128, 1.614, 9.778], [-4.291, 4.649, 11.782], [-10.945, 2.977, 11.828], [-8.669, 4.42, 11.802], [-6.369, 3.022, 11.874], [-0.015, 4.682, 11.957], [-2.155, 3.036, 12.067], [-11.435, 2.125, 14.311], [-2.268, 1.794, 14.409], [-5.861, 2.468, 14.5], [-11.538, 5.435, 14.498], [-4.328, 5.7, 14.58], [-8.023, 4.646, 14.685], [-0.296, 0.789, 16.005], [-3.768, 3.478, 16.009], [-6.67, 0.406, 16.023], [-10.171, 3.719, 16.067], [-2.376, 5.594, 17.271], [-8.01, 2.484, 17.236], [-1.56, 2.68, 17.442], [-12.278, 4.785, 17.522], [-11.208, 1.69, 17.557], [-8.922, 5.717, 17.537], [-4.677, 1.466, 17.578], [-5.769, 4.498, 17.548], [-1.512, 5.662, 20.22], [-7.946, 5.694, 20.33], [-11.21, 4.676, 20.323], [-4.712, 4.648, 20.321], [-2.465, 2.639, 20.298], [-8.938, 2.613, 20.234], [-12.209, 1.606, 20.35], [-5.703, 1.608, 20.345], [-0.354, 3.661, 21.831], [-6.839, 3.64, 21.847], [-10.084, 0.602, 21.847], [-3.585, 0.61, 21.84], [-2.487, 4.657, 23.297], [-8.966, 4.661, 23.365], [-12.178, 5.676, 23.405], [-5.742, 5.71, 23.302], [-1.479, 1.622, 23.358], [-7.963, 1.61, 23.336], [-11.208, 2.658, 23.353], [-4.75, 2.611, 23.468]]}}, {"contact_face": "(110)", "contact_strains_percent": [-1.7, -5.0], "area_angstrom2": 79.3, "formula": "Pt10Sn42Te42Zn42", "electron_barrier_eV": 1.28, "hole_barrier_eV": 0.68, "interface_energy_J_per_m2": 0.59, "k_mesh": [4, 2, 1], "largest_force_eV_per_angstrom": 0.084, "relaxation_settled": true, "thickest_mixed_layer_angstrom": 0.0, "contact_atoms": 52, "contact_atoms_over_3.6_angstrom_from_the_semiconductors": 40, "structure_from_the_learned_potential": {"lattice_angstrom": [[0.0, 6.115, 0.0], [-12.971, 0.0, 0.0], [-0.376, -3.036, 47.144]], "species": ["Sn", "Sn", "Pt", "Sn", "Pt", "Sn", "Sn", "Sn", "Sn", "Sn", "Sn", "Te", "Te", "Te", "Zn", "Zn", "Zn", "Zn", "Zn", "Te", "Te", "Te", "Zn", "Te", "Te", "Te", "Zn", "Zn", "Zn", "Zn", "Zn", "Zn", "Te", "Te", "Te", "Te", "Te", "Te", "Zn", "Zn", "Zn", "Te", "Te", "Te", "Zn", "Zn", "Zn", "Te", "Te", "Te", "Zn", "Zn", "Zn", "Te", "Te", "Te", "Zn", "Zn", "Zn", "Te", "Te", "Te", "Zn", "Zn", "Zn", "Te", "Te", "Te", "Zn", "Zn", "Zn", "Te", "Te", "Zn", "Te", "Zn", "Zn", "Zn", "Zn", "Zn", "Te", "Te", "Te", "Zn", "Te", "Zn", "Te", "Te", "Zn", "Zn", "Zn", "Zn", "Te", "Te", "Te", "Sn", "Sn", "Sn", "Sn", "Sn", "Sn", "Pt", "Sn", "Pt", "Sn", "Sn", "Sn", "Sn", "Sn", "Sn", "Pt", "Pt", "Sn", "Sn", "Sn", "Sn", "Sn", "Sn", "Sn", "Sn", "Pt", "Pt", "Sn", "Sn", "Sn", "Sn", "Sn", "Sn", "Sn", "Sn", "Pt", "Pt", "Sn", "Sn", "Sn", "Sn"], "cartesian_positions_angstrom": [[-5.778, 2.588, -18.926], [-12.352, 2.459, -18.831], [-1.591, 3.644, -17.898], [-6.338, 5.691, -17.994], [-8.202, 3.696, -18.006], [-3.45, 5.385, -17.095], [-9.689, 5.558, -16.824], [0.052, 5.463, -16.769], [-10.228, 2.349, -16.64], [-1.81, 1.6, -16.214], [-7.122, 1.864, -16.295], [-4.303, 4.571, -14.18], [-8.664, 4.771, -14.033], [-0.011, 4.53, -13.965], [-2.186, 2.988, -13.984], [-6.522, 3.129, -14.042], [-10.741, 3.126, -14.025], [-4.338, 6.079, -11.963], [0.009, 6.136, -11.852], [-10.814, 1.556, -11.902], [-6.468, 1.564, -11.901], [-2.181, 1.485, -11.835], [-8.645, 0.073, -11.817], [-4.328, 4.596, -9.756], [-0.006, 4.582, -9.718], [-8.64, 4.588, -9.723], [-10.809, 3.072, -9.72], [-2.176, 3.056, -9.701], [-6.47, 3.058, -9.713], [-4.325, 6.108, -7.567], [0.002, 6.117, -7.553], [-8.646, 6.113, -7.554], [-10.807, 1.528, -7.575], [-2.165, 1.522, -7.558], [-6.485, 1.525, -7.567], [0.0, 4.586, -5.405], [-8.647, 4.586, -5.405], [-4.324, 4.586, -5.405], [-10.809, 3.057, -5.405], [-6.486, 3.057, -5.405], [-2.162, 3.057, -5.405], [-10.809, 1.529, -3.243], [-6.486, 1.529, -3.243], [-2.162, 1.529, -3.243], [-8.647, 0.0, -3.243], [-4.324, 0.0, -3.243], [0.0, 0.0, -3.243], [-8.647, 4.586, -1.081], [-4.324, 4.586, -1.081], [0.0, 4.586, -1.081], [-6.486, 3.057, -1.081], [-2.162, 3.057, -1.081], [-10.809, 3.057, -1.081], [-6.486, 1.529, 1.081], [-2.162, 1.529, 1.081], [-10.809, 1.529, 1.081], [-4.324, 0.0, 1.081], [0.0, 0.0, 1.081], [-8.647, 0.0, 1.081], [-4.324, 4.586, 3.243], [0.0, 4.586, 3.243], [-8.647, 4.586, 3.243], [-2.162, 3.057, 3.243], [-10.809, 3.057, 3.243], [-6.486, 3.057, 3.243], [-2.162, 1.529, 5.405], [-10.809, 1.529, 5.405], [-6.486, 1.529, 5.405], [0.0, 0.0, 5.405], [-8.647, 0.0, 5.405], [-4.324, 0.0, 5.405], [-4.322, 4.58, 7.565], [-8.642, 4.577, 7.556], [-2.159, 3.055, 7.556], [0.0, 4.584, 7.574], [-10.807, 3.058, 7.556], [-6.479, 3.049, 7.57], [-8.626, 6.107, 9.703], [-4.333, 6.109, 9.715], [0.007, 6.126, 9.722], [-2.166, 1.524, 9.719], [-10.797, 1.52, 9.716], [-6.478, 1.534, 9.755], [-2.156, 3.127, 11.811], [-8.621, 4.531, 11.832], [-10.81, 3.071, 11.853], [0.013, 4.606, 11.899], [-4.336, 4.613, 11.899], [-6.461, 3.011, 11.966], [-0.06, 0.048, 14.031], [-8.613, 6.036, 13.977], [-4.285, 0.058, 14.044], [-10.792, 1.459, 13.96], [-2.141, 1.688, 14.01], [-6.501, 1.504, 14.181], [-3.653, 4.918, 16.298], [-9.002, 4.671, 16.215], [-0.559, 5.412, 16.655], [-10.861, 2.407, 16.755], [-1.139, 2.509, 16.795], [-7.356, 2.34, 17.095], [-2.603, 0.651, 18.004], [-4.473, 2.641, 18.005], [-9.214, 0.599, 17.899], [-11.425, 5.549, 18.86], [-5.025, 5.653, 18.926], [-8.238, 4.723, 19.402], [-1.818, 4.8, 19.647], [-8.874, 1.87, 20.211], [-2.213, 1.816, 20.393], [-10.574, 3.872, 20.84], [-4.163, 3.718, 20.707], [-12.258, 1.747, 20.802], [-5.991, 1.697, 20.922], [-12.842, 4.914, 21.895], [-6.43, 4.804, 21.866], [-9.712, 5.932, 22.378], [-3.3, 5.804, 22.377], [-10.282, 2.824, 23.353], [-3.784, 2.748, 23.282], [-12.073, 0.813, 23.576], [-5.587, 0.714, 23.575], [-0.901, 2.818, 23.807], [-7.397, 2.744, 23.866], [-1.467, 5.932, 24.772], [-7.88, 5.806, 24.772], [-11.302, 4.921, 25.272], [-4.746, 4.805, 25.283], [-11.894, 1.744, 26.351], [-5.191, 1.697, 26.224], [-0.602, 3.878, 26.315], [-7.012, 3.724, 26.441], [-2.306, 1.878, 26.936], [-8.964, 1.816, 26.745], [-2.942, 4.729, 27.744], [-9.357, 4.791, 27.517]]}, "structure_relaxed_in_r2scan": {"lattice_angstrom": [[0.0, 6.115, 0.0], [-12.971, 0.0, 0.0], [-0.402, -3.005, 47.122]], "species": ["Sn", "Sn", "Pt", "Sn", "Pt", "Sn", "Sn", "Sn", "Sn", "Sn", "Sn", "Te", "Te", "Te", "Zn", "Zn", "Zn", "Zn", "Zn", "Te", "Te", "Te", "Zn", "Te", "Te", "Te", "Zn", "Zn", "Zn", "Zn", "Zn", "Zn", "Te", "Te", "Te", "Te", "Te", "Te", "Zn", "Zn", "Zn", "Te", "Te", "Te", "Zn", "Zn", "Zn", "Te", "Te", "Te", "Zn", "Zn", "Zn", "Te", "Te", "Te", "Zn", "Zn", "Zn", "Te", "Te", "Te", "Zn", "Zn", "Zn", "Te", "Te", "Te", "Zn", "Zn", "Zn", "Te", "Te", "Zn", "Te", "Zn", "Zn", "Zn", "Zn", "Zn", "Te", "Te", "Te", "Zn", "Te", "Zn", "Te", "Te", "Zn", "Zn", "Zn", "Zn", "Te", "Te", "Te", "Sn", "Sn", "Sn", "Sn", "Sn", "Sn", "Pt", "Sn", "Pt", "Sn", "Sn", "Sn", "Sn", "Sn", "Sn", "Pt", "Pt", "Sn", "Sn", "Sn", "Sn", "Sn", "Sn", "Sn", "Sn", "Pt", "Pt", "Sn", "Sn", "Sn", "Sn", "Sn", "Sn", "Sn", "Sn", "Pt", "Pt", "Sn", "Sn", "Sn", "Sn"], "cartesian_positions_angstrom": [[-5.753, 2.599, -18.914], [-12.336, 2.423, -18.822], [-1.577, 3.647, -17.89], [-6.34, 5.724, -17.979], [-8.182, 3.7, -17.996], [-3.43, 5.396, -17.116], [-9.809, 5.496, -16.868], [0.039, 5.417, -16.716], [-10.155, 2.289, -16.661], [-1.794, 1.595, -16.218], [-7.018, 1.918, -16.292], [-4.314, 4.597, -14.158], [-8.67, 4.778, -14.063], [-0.012, 4.489, -13.939], [-2.226, 2.988, -13.985], [-6.51, 3.143, -14.025], [-10.72, 3.118, -14.04], [-4.351, 6.084, -11.96], [-0.001, 6.139, -11.866], [-10.824, 1.559, -11.907], [-6.489, 1.563, -11.897], [-2.191, 1.489, -11.837], [-8.666, 0.07, -11.84], [-4.337, 4.595, -9.749], [-0.012, 4.591, -9.717], [-8.646, 4.592, -9.729], [-10.817, 3.079, -9.733], [-2.182, 3.062, -9.712], [-6.481, 3.058, -9.72], [-4.329, 6.11, -7.575], [-0.002, 6.123, -7.56], [-8.651, 6.116, -7.565], [-10.81, 1.535, -7.575], [-2.168, 1.529, -7.556], [-6.489, 1.528, -7.563], [0.0, 4.586, -5.405], [-8.647, 4.586, -5.405], [-4.324, 4.586, -5.405], [-10.809, 3.057, -5.405], [-6.486, 3.057, -5.405], [-2.162, 3.057, -5.405], [-10.809, 1.529, -3.243], [-6.486, 1.529, -3.243], [-2.162, 1.529, -3.243], [-8.647, 0.0, -3.243], [-4.324, 0.0, -3.243], [0.0, 0.0, -3.243], [-8.647, 4.586, -1.081], [-4.324, 4.586, -1.081], [0.0, 4.586, -1.081], [-6.486, 3.057, -1.081], [-2.162, 3.057, -1.081], [-10.809, 3.057, -1.081], [-6.486, 1.529, 1.081], [-2.162, 1.529, 1.081], [-10.809, 1.529, 1.081], [-4.324, 0.0, 1.081], [0.0, 0.0, 1.081], [-8.647, 0.0, 1.081], [-4.324, 4.586, 3.243], [0.0, 4.586, 3.243], [-8.647, 4.586, 3.243], [-2.162, 3.057, 3.243], [-10.809, 3.057, 3.243], [-6.486, 3.057, 3.243], [-2.162, 1.529, 5.405], [-10.809, 1.529, 5.405], [-6.486, 1.529, 5.405], [0.0, 0.0, 5.405], [-8.647, 0.0, 5.405], [-4.324, 0.0, 5.405], [-4.317, 4.584, 7.563], [-8.637, 4.585, 7.556], [-2.155, 3.057, 7.565], [0.004, 4.592, 7.576], [-10.804, 3.064, 7.561], [-6.477, 3.052, 7.576], [-8.621, 6.116, 9.714], [-4.324, 6.112, 9.722], [0.014, 6.135, 9.735], [-2.158, 1.532, 9.728], [-10.791, 1.531, 9.718], [-6.467, 1.535, 9.751], [-2.136, 3.126, 11.838], [-8.609, 4.543, 11.84], [-10.8, 3.08, 11.867], [0.022, 4.615, 11.91], [-4.313, 4.618, 11.9], [-6.449, 3.02, 11.965], [-0.077, 0.058, 14.047], [-8.574, 6.044, 13.988], [-4.29, 0.08, 14.033], [-10.787, 1.434, 13.943], [-2.128, 1.718, 14.058], [-6.486, 1.538, 14.166], [-3.75, 4.984, 16.302], [-9.018, 4.676, 16.23], [-0.627, 5.373, 16.679], [-10.844, 2.375, 16.714], [-1.009, 2.465, 16.857], [-7.372, 2.366, 17.121], [-2.615, 0.668, 18.005], [-4.462, 2.691, 17.997], [-9.221, 0.616, 17.902], [-11.429, 5.517, 18.846], [-5.044, 5.681, 18.922], [-8.289, 4.763, 19.433], [-1.849, 4.822, 19.653], [-8.853, 1.885, 20.204], [-2.201, 1.808, 20.401], [-10.6, 3.86, 20.864], [-4.168, 3.713, 20.677], [-12.264, 1.718, 20.801], [-5.988, 1.682, 20.916], [-12.872, 4.892, 21.872], [-6.444, 4.777, 21.856], [-9.727, 5.929, 22.354], [-3.282, 5.757, 22.426], [-10.272, 2.78, 23.358], [-3.788, 2.707, 23.243], [-12.08, 0.767, 23.57], [-5.593, 0.68, 23.572], [-0.915, 2.782, 23.788], [-7.398, 2.706, 23.9], [-1.46, 5.931, 24.782], [-7.907, 5.758, 24.71], [-11.284, 4.898, 25.272], [-4.739, 4.782, 25.286], [-11.898, 1.724, 26.339], [-5.203, 1.697, 26.221], [-0.587, 3.869, 26.281], [-7.024, 3.727, 26.464], [-2.338, 1.896, 26.925], [-8.99, 1.818, 26.725], [-2.895, 4.779, 27.703], [-9.343, 4.831, 27.496]]}}, {"contact_face": "(111)", "contact_strains_percent": [-1.2, -5.2], "area_angstrom2": 105.8, "formula": "Pt12Sn48Te57Zn56", "electron_barrier_eV": 1.25, "hole_barrier_eV": 0.71, "interface_energy_J_per_m2": 0.57, "rough_electron_barriers_at_the_semiconductors_upper_and_lower_faces_from_the_field_in_its_middle_eV": [1.31, 1.18], "k_mesh": [4, 2, 1], "largest_force_eV_per_angstrom": 0.071, "relaxation_settled": true, "thickest_mixed_layer_angstrom": 0.0, "contact_atoms": 60, "contact_atoms_over_3.6_angstrom_from_the_semiconductors": 47, "structure_from_the_learned_potential": {"lattice_angstrom": [[-8.647, 0.0, 0.0], [-4.324, -12.229, 0.0], [5.3, 4.424, 45.074]], "species": ["Sn", "Sn", "Sn", "Sn", "Sn", "Sn", "Pt", "Pt", "Pt", "Pt", "Sn", "Sn", "Sn", "Sn", "Sn", "Sn", "Sn", "Sn", "Sn", "Sn", "Te", "Zn", "Te", "Zn", "Te", "Te", "Te", "Zn", "Zn", "Zn", "Zn", "Te", "Zn", "Te", "Te", "Zn", "Te", "Te", "Zn", "Te", "Te", "Te", "Zn", "Zn", "Zn", "Te", "Zn", "Zn", "Zn", "Zn", "Te", "Te", "Te", "Te", "Te", "Te", "Te", "Zn", "Zn", "Zn", "Zn", "Te", "Te", "Te", "Te", "Zn", "Zn", "Zn", "Zn", "Te", "Te", "Te", "Te", "Zn", "Zn", "Zn", "Zn", "Te", "Te", "Te", "Te", "Zn", "Zn", "Zn", "Zn", "Te", "Te", "Te", "Te", "Zn", "Zn", "Zn", "Zn", "Te", "Te", "Te", "Te", "Zn", "Zn", "Zn", "Zn", "Te", "Te", "Te", "Te", "Zn", "Zn", "Zn", "Zn", "Zn", "Zn", "Zn", "Zn", "Te", "Te", "Te", "Te", "Zn", "Te", "Zn", "Te", "Te", "Te", "Zn", "Zn", "Zn", "Zn", "Te", "Te", "Zn", "Zn", "Te", "Te", "Sn", "Sn", "Sn", "Sn", "Sn", "Sn", "Sn", "Sn", "Sn", "Sn", "Pt", "Pt", "Pt", "Pt", "Sn", "Sn", "Sn", "Sn", "Sn", "Sn", "Sn", "Sn", "Sn", "Sn", "Sn", "Sn", "Sn", "Sn", "Pt", "Pt", "Pt", "Pt", "Sn", "Sn", "Sn", "Sn", "Sn", "Sn", "Sn", "Sn"], "cartesian_positions_angstrom": [[-9.306, -2.597, -20.144], [-3.738, -2.772, -20.06], [-7.119, -8.64, -19.944], [-10.154, -8.644, -19.935], [-8.615, -5.311, -19.533], [-6.488, -11.457, -19.632], [-8.629, -0.446, -18.626], [-4.287, -0.553, -18.577], [-6.459, -6.463, -18.407], [-10.74, -6.487, -18.376], [-6.513, -2.153, -18.364], [-4.294, -8.128, -18.003], [-10.756, -11.138, -18.428], [-4.273, -4.909, -17.974], [-2.077, -1.871, -17.524], [-8.592, -7.689, -17.131], [-7.079, -4.498, -16.576], [-10.19, -4.638, -16.416], [-8.059, -11.75, -16.135], [-4.838, -11.584, -16.191], [-10.729, -10.629, -15.612], [-6.533, -3.182, -14.253], [-4.333, -7.436, -14.24], [-2.103, -3.217, -14.12], [-4.299, -1.672, -14.127], [-8.631, -7.484, -14.026], [-8.667, -1.532, -14.109], [-10.862, -8.846, -13.686], [-6.413, -8.783, -13.565], [-4.358, -0.084, -11.964], [-4.344, -6.12, -11.94], [-6.465, -4.523, -11.929], [-8.62, -0.042, -11.908], [-6.495, -10.764, -11.9], [-2.176, -4.595, -11.863], [-8.619, -6.017, -11.804], [-10.806, -10.705, -11.814], [-4.336, -7.647, -9.759], [-6.477, -3.041, -9.733], [-4.32, -1.514, -9.735], [-8.634, -7.645, -9.72], [-8.651, -1.53, -9.727], [-2.168, -3.054, -9.714], [-6.484, -9.196, -9.714], [-10.809, -9.161, -9.664], [-6.482, -4.58, -7.582], [-4.33, -6.126, -7.572], [-4.322, 0.001, -7.556], [-8.64, -6.11, -7.553], [-8.646, -0.006, -7.557], [-2.166, -4.594, -7.57], [-6.483, -10.71, -7.562], [-10.811, -10.71, -7.543], [-8.647, -7.643, -5.405], [-4.324, -7.643, -5.405], [-4.324, -1.529, -5.405], [-8.647, -1.529, -5.405], [-6.486, -3.057, -5.405], [-2.162, -3.057, -5.405], [-6.486, -9.172, -5.405], [-10.809, -9.172, -5.405], [-6.486, -4.586, -3.243], [-2.162, -4.586, -3.243], [-6.486, -10.701, -3.243], [-10.809, -10.701, -3.243], [-8.647, -12.229, -3.243], [-4.324, -12.229, -3.243], [-4.324, -6.115, -3.243], [-8.647, -6.115, -3.243], [-4.324, -1.529, -1.081], [-8.647, -1.529, -1.081], [-4.324, -7.643, -1.081], [-8.647, -7.643, -1.081], [-6.486, -9.172, -1.081], [-10.809, -9.172, -1.081], [-2.162, -3.057, -1.081], [-6.486, -3.057, -1.081], [-6.486, -10.701, 1.081], [-10.809, -10.701, 1.081], [-2.162, -4.586, 1.081], [-6.486, -4.586, 1.081], [-4.324, -6.115, 1.081], [-8.647, -6.115, 1.081], [-4.324, -12.229, 1.081], [-8.647, -12.229, 1.081], [-4.324, -7.643, 3.243], [-8.647, -7.643, 3.243], [-8.647, -1.529, 3.243], [-4.324, -1.529, 3.243], [-2.162, -3.057, 3.243], [-6.486, -3.057, 3.243], [-10.809, -9.172, 3.243], [-6.486, -9.172, 3.243], [-2.162, -4.586, 5.405], [-6.486, -4.586, 5.405], [-10.809, -10.701, 5.405], [-6.486, -10.701, 5.405], [-4.324, -12.229, 5.405], [-8.647, -12.229, 5.405], [-8.647, -6.115, 5.405], [-4.324, -6.115, 5.405], [-4.314, -1.536, 7.557], [-4.325, -7.656, 7.554], [-8.641, -7.649, 7.57], [-8.641, -1.53, 7.565], [-10.805, -9.167, 7.553], [-6.477, -3.058, 7.564], [-2.148, -3.067, 7.566], [-6.487, -9.186, 7.577], [-4.304, -6.12, 9.696], [-4.349, 0.004, 9.698], [-8.596, -6.133, 9.736], [-0.007, 0.009, 9.714], [-6.454, -4.59, 9.725], [-6.503, -10.708, 9.76], [-2.126, -4.612, 9.724], [-10.822, -10.679, 9.726], [-2.21, -2.985, 11.807], [-4.297, -7.636, 11.866], [-10.73, -9.085, 11.841], [-4.384, -1.55, 11.83], [-8.646, -1.55, 11.85], [-8.568, -7.63, 11.931], [-6.397, -9.208, 11.953], [-6.553, -3.161, 11.953], [-8.333, -12.227, 13.911], [-4.662, -5.999, 13.892], [-2.461, -4.492, 13.967], [-10.515, -10.693, 13.943], [-8.91, -6.034, 14.034], [-12.644, -12.296, 13.992], [-6.768, -4.483, 14.208], [-6.143, -10.732, 14.144], [-10.101, -7.115, 16.248], [-7.314, -1.17, 16.283], [-4.118, -1.128, 16.312], [-4.643, -7.134, 16.352], [-3.229, -3.969, 16.887], [-9.98, -10.058, 16.834], [-1.304, -0.763, 17.833], [-7.552, -6.818, 17.808], [-5.583, -9.903, 17.109], [-7.571, -3.616, 17.928], [-7.768, -11.292, 18.039], [-5.392, -5.239, 18.198], [-9.776, -5.186, 18.214], [-12.085, -11.33, 18.093], [-5.572, -0.379, 19.025], [-3.253, -6.487, 19.204], [-8.214, -9.134, 19.599], [-1.761, -3.024, 19.719], [-4.791, -3.089, 19.736], [-11.347, -9.26, 19.665], [-6.124, -5.801, 20.79], [-12.728, -11.953, 20.685], [-9.083, -5.809, 20.775], [-7.046, -11.932, 20.644], [-7.639, -2.555, 21.052], [-5.488, -8.66, 21.074], [-3.318, -5.33, 22.222], [-9.834, -11.522, 22.137], [-5.478, -3.635, 22.412], [-11.971, -9.823, 22.339], [-9.803, -3.662, 22.42], [-7.669, -9.807, 22.333], [-3.311, -1.95, 22.574], [-9.812, -8.116, 22.477], [-7.638, -4.727, 23.774], [-5.504, -10.945, 23.631], [-6.169, -1.498, 24.092], [-3.962, -7.669, 23.915], [-9.104, -1.538, 24.062], [-6.983, -7.6, 23.864]]}, "structure_relaxed_in_r2scan": {"lattice_angstrom": [[-8.647, 0.0, 0.0], [-4.324, -12.229, 0.0], [5.276, 4.39, 45.138]], "species": ["Sn", "Sn", "Sn", "Sn", "Sn", "Sn", "Pt", "Pt", "Pt", "Pt", "Sn", "Sn", "Sn", "Sn", "Sn", "Sn", "Sn", "Sn", "Sn", "Sn", "Te", "Zn", "Te", "Zn", "Te", "Te", "Te", "Zn", "Zn", "Zn", "Zn", "Te", "Zn", "Te", "Te", "Zn", "Te", "Te", "Zn", "Te", "Te", "Te", "Zn", "Zn", "Zn", "Te", "Zn", "Zn", "Zn", "Zn", "Te", "Te", "Te", "Te", "Te", "Te", "Te", "Zn", "Zn", "Zn", "Zn", "Te", "Te", "Te", "Te", "Zn", "Zn", "Zn", "Zn", "Te", "Te", "Te", "Te", "Zn", "Zn", "Zn", "Zn", "Te", "Te", "Te", "Te", "Zn", "Zn", "Zn", "Zn", "Te", "Te", "Te", "Te", "Zn", "Zn", "Zn", "Zn", "Te", "Te", "Te", "Te", "Zn", "Zn", "Zn", "Zn", "Te", "Te", "Te", "Te", "Zn", "Zn", "Zn", "Zn", "Zn", "Zn", "Zn", "Zn", "Te", "Te", "Te", "Te", "Zn", "Te", "Zn", "Te", "Te", "Te", "Zn", "Zn", "Zn", "Zn", "Te", "Te", "Zn", "Zn", "Te", "Te", "Sn", "Sn", "Sn", "Sn", "Sn", "Sn", "Sn", "Sn", "Sn", "Sn", "Pt", "Pt", "Pt", "Pt", "Sn", "Sn", "Sn", "Sn", "Sn", "Sn", "Sn", "Sn", "Sn", "Sn", "Sn", "Sn", "Sn", "Sn", "Pt", "Pt", "Pt", "Pt", "Sn", "Sn", "Sn", "Sn", "Sn", "Sn", "Sn", "Sn"], "cartesian_positions_angstrom": [[-9.208, -2.592, -20.214], [-3.901, -2.814, -20.022], [-7.09, -8.656, -20.003], [-10.146, -8.647, -19.984], [-8.591, -5.317, -19.517], [-6.485, -11.451, -19.67], [-8.619, -0.423, -18.664], [-4.297, -0.514, -18.568], [-6.47, -6.507, -18.402], [-10.735, -6.479, -18.379], [-6.532, -2.118, -18.291], [-4.282, -8.139, -18.086], [-10.768, -11.101, -18.413], [-4.287, -4.966, -17.823], [-2.08, -1.892, -17.652], [-8.607, -7.693, -17.134], [-7.069, -4.488, -16.582], [-10.188, -4.59, -16.44], [-8.076, -11.681, -16.154], [-4.855, -11.619, -16.211], [-10.771, -10.659, -15.597], [-6.505, -3.171, -14.27], [-4.337, -7.432, -14.196], [-2.108, -3.231, -14.118], [-4.276, -1.653, -14.148], [-8.627, -7.506, -14.018], [-8.666, -1.558, -14.117], [-10.867, -8.846, -13.671], [-6.41, -8.793, -13.557], [-4.349, -0.087, -11.98], [-4.353, -6.116, -11.922], [-6.464, -4.51, -11.926], [-8.618, -0.055, -11.927], [-6.486, -10.768, -11.896], [-2.178, -4.597, -11.86], [-8.615, -6.01, -11.813], [-10.803, -10.716, -11.802], [-4.333, -7.65, -9.744], [-6.476, -3.035, -9.734], [-4.317, -1.512, -9.738], [-8.633, -7.649, -9.726], [-8.65, -1.531, -9.728], [-2.168, -3.05, -9.718], [-6.481, -9.198, -9.721], [-10.809, -9.165, -9.666], [-6.481, -4.579, -7.578], [-4.33, -6.122, -7.574], [-4.321, 0.001, -7.564], [-8.638, -6.111, -7.563], [-8.648, -0.004, -7.565], [-2.164, -4.594, -7.567], [-6.483, -10.708, -7.559], [-10.809, -10.71, -7.536], [-8.647, -7.643, -5.405], [-4.324, -7.643, -5.405], [-4.324, -1.529, -5.405], [-8.647, -1.529, -5.405], [-6.486, -3.057, -5.405], [-2.162, -3.057, -5.405], [-6.486, -9.172, -5.405], [-10.809, -9.172, -5.405], [-6.486, -4.586, -3.243], [-2.162, -4.586, -3.243], [-6.486, -10.701, -3.243], [-10.809, -10.701, -3.243], [-8.647, -12.229, -3.243], [-4.324, -12.229, -3.243], [-4.324, -6.115, -3.243], [-8.647, -6.115, -3.243], [-4.324, -1.529, -1.081], [-8.647, -1.529, -1.081], [-4.324, -7.643, -1.081], [-8.647, -7.643, -1.081], [-6.486, -9.172, -1.081], [-10.809, -9.172, -1.081], [-2.162, -3.057, -1.081], [-6.486, -3.057, -1.081], [-6.486, -10.701, 1.081], [-10.809, -10.701, 1.081], [-2.162, -4.586, 1.081], [-6.486, -4.586, 1.081], [-4.324, -6.115, 1.081], [-8.647, -6.115, 1.081], [-4.324, -12.229, 1.081], [-8.647, -12.229, 1.081], [-4.324, -7.643, 3.243], [-8.647, -7.643, 3.243], [-8.647, -1.529, 3.243], [-4.324, -1.529, 3.243], [-2.162, -3.057, 3.243], [-6.486, -3.057, 3.243], [-10.809, -9.172, 3.243], [-6.486, -9.172, 3.243], [-2.162, -4.586, 5.405], [-6.486, -4.586, 5.405], [-10.809, -10.701, 5.405], [-6.486, -10.701, 5.405], [-4.324, -12.229, 5.405], [-8.647, -12.229, 5.405], [-8.647, -6.115, 5.405], [-4.324, -6.115, 5.405], [-4.314, -1.532, 7.554], [-4.324, -7.651, 7.554], [-8.642, -7.646, 7.569], [-8.641, -1.523, 7.566], [-10.807, -9.164, 7.559], [-6.479, -3.051, 7.565], [-2.147, -3.062, 7.572], [-6.488, -9.18, 7.58], [-4.299, -6.115, 9.706], [-4.353, 0.012, 9.701], [-8.593, -6.127, 9.742], [-0.013, 0.018, 9.723], [-6.451, -4.591, 9.712], [-6.508, -10.699, 9.756], [-2.123, -4.608, 9.724], [-10.825, -10.675, 9.726], [-2.215, -2.983, 11.812], [-4.3, -7.639, 11.868], [-10.724, -9.075, 11.844], [-4.383, -1.547, 11.82], [-8.64, -1.554, 11.846], [-8.567, -7.614, 11.939], [-6.403, -9.206, 11.954], [-6.55, -3.164, 11.937], [-8.306, -12.233, 13.903], [-4.647, -6.003, 13.895], [-2.456, -4.482, 13.991], [-10.496, -10.697, 13.934], [-8.896, -6.024, 14.055], [-12.647, -12.294, 13.985], [-6.747, -4.477, 14.186], [-6.138, -10.712, 14.139], [-10.054, -7.156, 16.286], [-7.349, -1.192, 16.285], [-4.061, -1.156, 16.307], [-4.678, -7.149, 16.392], [-3.218, -3.964, 16.89], [-9.986, -10.083, 16.798], [-1.302, -0.757, 17.754], [-7.533, -6.817, 17.749], [-5.577, -9.89, 17.156], [-7.573, -3.604, 17.93], [-7.769, -11.27, 18.019], [-5.392, -5.196, 18.206], [-9.773, -5.166, 18.23], [-12.09, -11.301, 18.087], [-5.592, -0.416, 18.899], [-3.26, -6.501, 19.163], [-8.197, -9.103, 19.591], [-1.734, -2.982, 19.733], [-4.801, -3.063, 19.778], [-11.349, -9.266, 19.697], [-6.12, -5.808, 20.804], [-12.745, -11.956, 20.674], [-9.108, -5.841, 20.793], [-7.1, -11.962, 20.63], [-7.64, -2.534, 21.089], [-5.479, -8.655, 21.068], [-3.332, -5.335, 22.253], [-9.847, -11.467, 22.182], [-5.477, -3.62, 22.448], [-11.986, -9.807, 22.376], [-9.829, -3.656, 22.426], [-7.673, -9.777, 22.311], [-3.313, -1.939, 22.6], [-9.838, -8.107, 22.542], [-7.664, -4.725, 23.77], [-5.535, -11.02, 23.494], [-6.139, -1.457, 24.129], [-3.972, -7.668, 23.965], [-9.101, -1.572, 24.12], [-6.986, -7.588, 23.88]]}}], "notes_on_the_results": {"notes": ["the search could add or remove atoms at the chemical potentials given, as if from a reservoir, and the interface energy includes what that gained; had the two crystals been their only source, with pure elements left over, the same cells would give 0.63 J/m², or less if those elements reacted in turn", "the calculated gap is 0.2 to 0.4 eV narrower than the measured one"]}, "run_times": ["structure search with the learned potential PET-MAD, 7 runs (122 to 173 atoms): 543 to 906 s each on 16 vCPUs (AMD EPYC).", "r²SCAN relaxation in our DFT code, 3 runs (128 to 136 atoms): 156 to 321 s each on 16 vCPUs (AMD EPYC, Intel Xeon).", "r²SCAN single point in our DFT code (128 atoms): 2,052 s on 16 vCPUs (Intel Xeon).", "r²SCAN single point in our DFT code, 2 runs (128 to 136 atoms): 170 to 377 s each on 16 vCPUs (Intel Xeon).", "r²SCAN relaxation in our DFT code (173 atoms): 275 s on 60 vCPUs (Intel Xeon).", "r²SCAN single point in our DFT code (173 atoms): 153 s on 60 vCPUs (AMD EPYC)."]}